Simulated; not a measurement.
{"formula": "HfFeC", "space_group": "P-62m", "property": "magnetic moments under pressure", "method": {"name": "r²SCAN, from cells of slightly less and more volume with the shape and atoms relaxed, at 0 K", "program": "dft", "known_error": "In our tests of r²SCAN on three strongly magnetic metals, the net moment's fall with pressure was within 12% of the measured one in two of them, but three times too small in YFe₂, and in 29 crystals whose d ln m/d ln V was 1 or more, another meta-GGA found no magnetic order in half, and typically differed by a factor of two in the rest."}, "notes": ["The values leave out spin–orbit coupling.", "The remaining notes are on the crystal's structure and ground state.", "A non-collinear magnetic order, of which none was calculated, may be lower.", "r²SCAN can give a metal moments that are too large, or that the real one lacks, and can choose the wrong order."], "caution": "The crystal's structure or ground state is in some doubt; see the notes after the results.", "structure": {"cell": {"a": 6.057, "c": 3.162}, "sites": [["Hf", "3f", 0.4085, 0, 0], ["Fe", "3g", 0.763, 0, 0.5], ["C", "1a", 0, 0, 0], ["C", "2d", "1/3", "2/3", 0.5]], "relaxed_in": "r²SCAN", "starting_structure": "a guess, made by putting other elements into a known structure and scaling its cell"}, "values": {"log_moment_slope_with_log_volume": 3.92, "hydrostatic_bulk_modulus_GPa": 223}, "ground_state": {"method": "r²SCAN", "program": "dft", "energy_above_hull_meV_per_atom": 445, "magnetic_order": "ferrimagnetic", "kind_of_order_is_decided_in_this_method": false}, "notes_on_the_results": {"notes": ["With 2% less and more volume (steps of 0.02 in ln V), and the shape and atoms relaxed, in the same magnetic order, the pressure changes by +4.64 and −4.29 GPa, which is a bulk modulus of 223 GPa. Each 1% of volume changes a by 0.36% and c by 0.27%.", "The integral of the spin density's size, which is 0.58 μB per atom, changes by −8.29% when squeezed and by +7.38% when stretched, so d ln m/d ln V is 3.92. The net moment changes by −0.046 and +0.032 μB per formula unit.", "The remaining notes are on the crystal's structure and ground state.", "The magnetic order is undecided, since the lowest states are too close to rank with confidence.", "In its magnetic order, a distortion strains the crystal by up to 0.3% and shifts atoms by up to 0.02 Å, which is averaged out in the structure that is given."]}, "run_times": {"this_property": ["r²SCAN relaxation in a fixed cell, 6 runs (9 atoms, 864 k-points, spin-polarised): from 61 s (3 steps) to 91 s (4 steps) on 16 vCPUs (Intel Xeon), summing to 8.0 min."]}}